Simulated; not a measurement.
{"material": "amorphous Si₅₃N₂₆H₁₃O₈ at 2.185 g/cm³", "nominal_atomic_percent": {"H": 13.0, "N": 26.0, "O": 8.0, "Si": 53.0}, "how_its_cells_were_made": "Learned potentials (NEPs) cooled 6 melts of about 108 atoms (starting temperature 3500 to 4000 K) at 7.6 to 34 K/ps, at the stated density. Of several coolings of each, the amorphous one of lowest energy was annealed by the learned potential PET-MAD. The amorphous ones were 6 from NEP89. VASP, in r²SCAN+rVV10 without spin, then relaxed each glass's atoms at 0 K. Springs hindered gas molecules from forming while it was hot, and O from bonding to C or H. The density is an input. So fast a quench leaves far more dangling bonds than a real film has, and the composition may really crystallise or unmix.", "cells": 6, "density": {"method": "It's an input.", "g_per_cm3": 2.19}, "pressure": {"method": "The static pressure at that density, in r²SCAN+rVV10 by our DFT code.", "known_error": "It was within 1.5 GPa of VASP's in 19 films. It depends on the quench, and isn't a prediction of a deposited film's stress.", "gpa": -1.5}, "thermal_conductivity": {"method": "Calculated by the harmonic theory of Allen and Feldman, in r²SCAN+rVV10 without spin, by our plane-wave PAW DFT code. That relaxed each cell's atoms again at its volume, to 0.003 eV/Å, and found its force constants by perturbation theory, at 500 eV and the k-point (¼, ¼, ¼). They were interpolated to 4×4×4 wavevectors, with the long-ranged forces of the Born charges. Those forces are left out in cells 1, 2, 3, 5 and 6, and the levels there are smeared by 0.05 eV. A mode's diffusivity sums its couplings to the others by the heat flux, and we gave that sum's delta function a Gaussian's standard deviation of 1.4 meV, which is four spacings of the lower half of the modes. The modes have Bose–Einstein statistics, and the structure is frozen at every temperature. Anharmonicity, the long free paths of sound waves, any electrons' heat and a film's interfaces are left out.", "known_error": "It failed its check, and can read far too low. For 17 films of silicon nitride, silicon and carbon at room temperature, it gave a median 0.7 of the measured value, and 0.4 to 1.0 for eight in ten. It told them apart no better than one constant does. Hydrogenated silicon came out at a third of the measured value, and a bulk diamond-like carbon at under a tenth. Three carbon films read 0.8 to 1.5 at room temperature, and 0.4 to 0.9 at 100 K.", "numerical_tests": "In tests on ten networks' cells, more k-points moved the value at 300 K by 1% or less, and the Born charges' forces by up to 3%. Twice the atoms raised silicon's by 11%. VASP's force constants, with our own sum, agreed within about 1% in one cell.", "cautions": ["Some of these results are doubtful; see the notes after them."], "at_300_k_w_per_m_k": 0.638, "its_standard_error_over_the_cells": 0.01, "by_cell_at_300_k_w_per_m_k": {"1": 0.632, "2": 0.633, "3": 0.687, "4": 0.616, "5": 0.598, "6": 0.661}, "thermal_diffusivity_at_300_k_mm2_per_s": 0.38, "by_temperature_w_per_m_k": {"100 K": 0.329, "150 K": 0.459, "200 K": 0.544, "250 K": 0.6, "300 K": 0.638, "400 K": 0.686, "500 K": 0.713, "600 K": 0.729}, "notes_on_the_results": {"cautions": ["In cell 4, halving or doubling the Gaussian changes the value at 100 K by 10%.", "Cell 1: Its response to a field was very uneven, or off by over 10% by the program's estimate, so it was run again without the field.", "Cell 3: Its response to a field was very uneven, or off by over 10% by the program's estimate, so it was run again without the field.", "Cell 5: Its response to a field was very uneven, or off by over 10% by the program's estimate, so it was run again without the field."]}}, "minimum_thermal_conductivity": {"method": "Cahill and Pohl's formula, for comparison, with the speeds of sound from Voigt's averages of VASP's r²SCAN+rVV10 elastic constants. For those a learned potential proposed how the ions follow a strain.", "known_error": "For 17 films, the value at 300 K was a median 0.75 of the measured one, and 0.55 to 1.5 for eight in ten. It told them apart no better than one constant does.", "longitudinal_and_transverse_speeds_km_per_s": [7.17, 4.29], "at_300_k_w_per_m_k": 1.2, "at_high_temperature_w_per_m_k": 1.4}, "thermodynamics": {"method": "Our harmonic sums over the same r²SCAN+rVV10 modes of our DFT code, at constant volume.", "known_error": "They weren't checked against measurements. They leave out anharmonicity, expansion, the glass transition and the configurational entropy.", "heat_capacity_j_per_g_k": {"100 K": 0.251, "150 K": 0.418, "200 K": 0.559, "250 K": 0.675, "300 K": 0.768, "400 K": 0.901, "500 K": 0.988, "600 K": 1.05}, "vibrational_entropy_at_300_k_j_per_k_and_mole_of_atoms": 13.6, "zero_point_energy_mev_per_atom": 108.0}, "vibrations": {"method": "Our sums over the same harmonic r²SCAN+rVV10 modes and Allen–Feldman diffusivities of our DFT code, with the cells pooled. A participation ratio is 1 where all atoms share a mode's energy equally.", "known_error": "They weren't checked against measurements. In four cells of various glasses, VASP's wavenumbers agreed within about 5 cm⁻¹ (root mean square). So small a cell describes the lowest band poorly, and overstates a localised mode's participation ratio.", "columns": ["per cent of the modes", "their mean diffusivity in mm²/s", "per cent of the conductivity at 300 K", "their mean participation ratio at Γ", "per cent of the infrared intensity at Γ, by the Born charges of cell 4"], "by_wavenumber_per_cm": {"0 to 200": [16.0, 0.703, 46.8, 0.35, 0.4], "200 to 400": [27.0, 0.401, 39.4, 0.41, 4.2], "400 to 600": [20.4, 0.179, 10.4, 0.28, 8.9], "600 to 800": [13.0, 0.076, 1.9, 0.14, 19.9], "800 to 1000": [14.4, 0.087, 1.4, 0.14, 46.8], "1000 to 1200": [4.4, 0.05, 0.2, 0.07, 12.9], "1200 to 1400": [0.4, 0.001, 0.0, 0.01, 1.3], "1400 to 1600": [0.2, 0.0, 0.0, 0.02, 0.0], "1600 to 1800": [0.1, 0.0, 0.0, 0.01, 0.8], "2000 to 2200": [1.8, 0.002, 0.0, 0.01, 1.2], "2200 to 2400": [1.4, 0.001, 0.0, 0.01, 0.9], "3200 to 3400": [0.2, 0.001, 0.0, 0.01, 2.3], "3400 to 3600": [0.7, 0.0, 0.0, 0.01, 0.2], "3600 to 3800": [0.1, 0.0, 0.0, 0.02, 0.0]}}, "run_times": ["r²SCAN+rVV10 relaxation, perturbation theory with a field and Allen–Feldman sums in our DFT code, 4 runs (107 to 109 atoms): 822 to 975 s each on 16 vCPUs (AMD EPYC).", "r²SCAN+rVV10 relaxation, perturbation theory and Allen–Feldman sums in our DFT code, 5 runs (106 to 112 atoms): 511 to 789 s each on 16 vCPUs (AMD EPYC)."]}